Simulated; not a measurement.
{"property": "XPS core-level shifts at a defect", "host": "α-quartz SiO₂", "formula": "SiO2", "space_group": "P3_221", "defect": "As on a site of Si next to Zr on a site of Si", "symbol": "As_Si–Zr_Si(+1)", "charge": 1, "series": ["Core-level shifts of As in α-quartz SiO₂", "Core-level shifts of Zr in α-quartz SiO₂", "Core-level shifts of the host's atoms around a guest on a site of Si next to Zr on a site of Si in α-quartz SiO₂"], "method": "Every value is calculated by DFT, and not measured, in the plane-wave PAW program VASP 6.6.1. The cell has 144 sites, on a lattice from r²SCAN in our DFT code, with one mean-value k-point, a cutoff of 410 eV and the PAW files As_GW, O, Si_GW and Zr_sv. The start is the lowest state of this charge in an earlier search of many sites, shapes and spins, in r²SCAN and HSE06. Its relaxation is in the meta-GGA r²SCAN, as a closed shell. That state's bonds, charges and core levels are used to choose at most three atoms, within 5.5 Å of the defect. On that structure, r²SCAN, the screened hybrid HSE06 and the GGA PBEsol give each one's binding energy as the difference of two total energies (ΔSCF), without and with a whole core hole. Its electron leaves the cell, the valence electrons relax, and the atoms and the other core electrons are held. The hole has no spin, and there is no spin–orbit coupling. Such an energy holds a constant of the PAW file, so only its shift is given, from a reference in the same supercell. Our own code aligns each cell with the perfect one by its far atoms' core levels, and takes out the potential of a charged defect's images, as Kumagai and Oba's point charges (Phys. Rev. B 89, 195205) in the crystal's calculated static permittivity. Bader charges are from critic2, with the smooth valence density summed in the whole density's basins, so they can differ from all-electron ones. The warm-ups start from neutral atoms' density, which in a charged cell draws a harmless warning from VASP's mixer (BRMIX).", "definitions": "A positive shift is to a higher binding energy. It's that between two peaks of one sample, with one Fermi level, in the limit of few defects. A defect that moves the Fermi level also moves all the peaks together, which isn't counted. A charged defect's own potential is counted, with no screening by free carriers or by a nearby defect of the other sign. The initial-state part is from the Kohn–Sham core level in the ground state, and the screening part is the rest, which is negative where the electrons screen the hole better than at the reference. The final state is the one that an SCF with a closed shell reached, and there are no satellites, widths or intensities. Few atoms lie beside a dilute defect, so a shift doesn't show that its peak could be seen. A small v is a vacancy.", "lab_check": "This method missed its lab check, whose mark was a mean miss of 25%. On 36 shifts of a host's atom with one or two known bonds changed, r²SCAN's mean miss was 0.63 eV, or 56% of the measured shifts' mean size (59% in HSE06 and 52% in PBEsol). Of the 34 that were measured at 0.3 eV or more, it gave 33 the right sign and 1 almost no shift, but it gave the smaller shift of Si–H in silicon the wrong sign. All are lines of O, C, Si, Ge or As, so no metal's line was checked, and none was measured at a lone defect in a bulk crystal. They are of the same bond at a surface, at an interface or in a film, where its strain, screening and charge differ. Our shift was too large in 13 of the 14 where our defect was charged (mostly O–H), and too small in 15 of the 22 where it was neutral. On 6 shifts between two forms of a guest, mostly in heavily doped or implanted samples, r²SCAN's mean miss was 2.55 eV (89%), with every sign right. Most of that miss is from two shifts in SiO₂ between forms of opposite charge, which it made about 2.5 times too large.", "known_error": "In our tests in r²SCAN, a cell about twice as large moved 35 shifts at 16 charged defects by a mean 0.02 eV (1.5% of their mean size) and at most 0.08, and 12 shifts at 6 neutral ones by a mean 0.04 eV (6%) and at most 0.15, at a deep defect in silicon. A cutoff of 600 eV with harder PAW files for the light elements moved 20 shifts by a mean 0.01 eV (0.7%). Like atoms' core levels in the perfect cells differ by up to 0.04 eV, and mostly by under 0.01, so a shift of under 0.1 eV means little. Searching 61 defects again, with three times the random moves, found a lower state at 7 of their 183 stable charges (4%).", "notes": ["This PAW file for As freezes the shallow 3d shell that holds the hole, which can put its shifts off, above all beside O or F. "], "lines": [{"line": "As 3d", "atom": "As1", "which": "the defect's own As", "neighbours_in_r²SCAN": "4 O at 1.66 to 1.69 Å", "Bader_charge_in_r²SCAN_e": 2.81, "against": "the line of As_Si(+1) in the same crystal", "shift_eV": {"r²SCAN": -0.38, "HSE06": -0.39, "PBEsol": -0.35}, "agreement_between_methods": "The three methods agree on the sign. They span 0.04 eV, or 11% of their mean size.", "parts_in_r²SCAN_eV": {"initial_state": -0.36, "screening": -0.02}, "alignment_and_images_included_in_r²SCAN_eV": 0.05, "reference_sites_in_r²SCAN": [{"neighbours": "4 O at 1.68 Å", "Bader_charge_e": 2.83}]}, {"line": "Zr 3d", "atom": "Zr2", "which": "the defect's own Zr", "neighbours_in_r²SCAN": "4 O at 1.92 to 2.02 Å", "Bader_charge_in_r²SCAN_e": 2.64, "against": "the line of Zr_Si(0) in the same crystal", "shift_eV": {"r²SCAN": 1.15, "HSE06": 1.16, "PBEsol": 1.12}, "agreement_between_methods": "The three methods agree on the sign. They span 0.04 eV, or 3% of their mean size.", "parts_in_r²SCAN_eV": {"initial_state": 1.2, "screening": -0.05}, "alignment_and_images_included_in_r²SCAN_eV": 0.72, "reference_sites_in_r²SCAN": [{"neighbours": "4 O at 1.93 to 1.94 Å", "Bader_charge_e": 2.63}]}, {"line": "O 1s", "atom": "O3", "which": "the O whose bonds the defect changes most, or one of several such, which is on or near a site of its own, 1.7 Å from the nearest part of the defect", "neighbours_in_r²SCAN": "1 As at 1.66 Å and 1 Zr at 2.02 Å", "Bader_charge_in_r²SCAN_e": -1.18, "against": "the line of O in the perfect crystal", "shift_eV": {"r²SCAN": 1.2, "HSE06": 1.28, "PBEsol": 1.17}, "agreement_between_methods": "The three methods agree on the sign. They span 0.11 eV, or 9% of their mean size.", "parts_in_r²SCAN_eV": {"initial_state": 2.05, "screening": -0.85}, "alignment_and_images_included_in_r²SCAN_eV": 0.8, "reference_sites_in_r²SCAN": [{"neighbours": "2 Si at 1.61 to 1.62 Å", "Bader_charge_e": -1.62}]}], "structure_in_r²SCAN": {"shape": "One As lies on a 4-fold site of Si, with 4 O at 1.66 to 1.69 Å. One Zr lies on a 4-fold site of Si, with 4 O at 1.92 to 2.02 Å. Those two atoms are 3.42 Å apart.", "largest_force_eV_per_Å": 0.03, "triplet_above_the_closed_shell_at_this_structure_and_k_point_eV": 5.69, "nearest_and_most_shifted_atoms": {"columns": "atom, x, y and z (Å from the defect's middle), Bader charge (e), and initial-state shift (eV; As 3d, O 1s, Si 2p and Zr 3d) from its own site in the perfect crystal, or for one of the defect's own atoms from its reference", "rows": ["As1 0.894 -1.073 0.986 +2.81 -0.36", "Zr2 -0.894 1.073 -0.985 +2.64 +1.20", "O3 0.331 0.403 0.479 -1.18 +2.05", "O4 2.479 -0.865 1.483 -1.33 +2.37", "O5 0.834 -2.158 -0.307 -1.33 +2.38", "O6 -0.082 -1.675 2.225 -1.33 +2.43", "O7 -1.929 2.456 -0.157 -1.43 +0.47", "O8 -1.959 -0.378 -1.653 -1.43 +0.55", "O9 0.336 1.675 -2.338 -1.43 +0.50", "Si10 -1.634 -1.305 2.737 +3.23 +1.28", "Si11 1.890 -3.301 -0.917 +3.23 +1.17", "Si12 3.448 -1.390 2.735 +3.23 +1.12", "Si13 -1.721 -1.465 -2.829 +3.22 +0.50", "Si14 0.897 3.107 -2.826 +3.22 +0.39", "Si15 -1.708 3.541 1.020 +3.22 +0.43", "O16 -2.506 2.833 -3.258 -1.62 +0.83", "O17 -2.518 -0.843 1.465 -1.62 +1.16"]}, "references": {"As_Si(+1)": "One As lies on a 4-fold site of Si, with 4 O at 1.68 Å.", "Zr_Si(0)": "One Zr lies on a 4-fold site of Si, with 4 O at 1.93 to 1.94 Å."}, "primitive_cell_Å": ["4.9192 0.0000 0.0000", "-2.4596 4.2602 0.0000", "0.0000 0.0000 5.4160"], "supercell_matrix": [[-2, 1, 0], [-2, -3, 0], [2, 1, 2]], "nearest_image_Å": 13}, "run_times": ["r²SCAN relaxation in VASP, with core levels and a triplet's single point, 2 runs (144 atoms): 1,130 to 1,239 s each on 16 vCPUs (AMD EPYC, Intel Xeon).", "r²SCAN relaxation of the perfect cell in VASP, with core levels and Bader charges (144 atoms): 271 s on 16 vCPUs (Intel Xeon).", "r²SCAN relaxation in VASP, with core levels, a triplet's single point and Bader charges (144 atoms): 1,133 s on 16 vCPUs (AMD EPYC).", "r²SCAN single point in VASP, and its Bader charges in critic2, 4 runs (144 atoms): 190 to 231 s each on 16 vCPUs (AMD EPYC, Intel Xeon).", "r²SCAN single points without a core hole and with each, in VASP, from a semilocal warm-up, 4 runs (144 atoms): 248 to 637 s each on 16 vCPUs (AMD EPYC).", "HSE06 single point without a core hole, in VASP, from a semilocal warm-up, 4 runs (144 atoms): 596 to 883 s each on 16 vCPUs (AMD EPYC).", "HSE06 single point with a core hole, in VASP, from a semilocal warm-up, 6 runs (144 atoms): 665 to 1,044 s each on 16 vCPUs (AMD EPYC, Intel Xeon).", "PBEsol single points without a core hole and with each, in VASP, from a semilocal warm-up, 4 runs (144 atoms): 157 to 491 s each on 16 vCPUs (AMD EPYC).", "PBEsol single point without a core hole, in VASP, from a semilocal warm-up (144 atoms): 74 s on 16 vCPUs (Intel Xeon)."]}